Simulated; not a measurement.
{"formula": "Mg2Si2AsP3", "space_group": "C2", "property": "phonon spectrum", "method": {"name": "harmonic phonons by finite displacements in r²SCAN", "program": "The DFT code for the forces and phonopy 4.13 for the dynamical matrices, with our own scripts for the force constants, their interpolation and the sums", "known_error": "In our tests of r²SCAN on insulators without moments, the highest optical frequency at Γ, without any longitudinal shift, was typically 1.3% from the measured one (91 crystals) and the entropy at 298 K 1.2% (62), with nine in ten within about 6 and 4%, but one soft polar mode was 30% too low. Those tests had phonopy's usual interpolation, and not this one, which hasn't been tested against measurement. It's least sure for the softest sound waves, which it can make too stiff or too soft, and so for the displacements, above all in layers, chains or molecules."}, "notes": ["The force constants are from frozen waves at 6 distinct wavevectors, on a superlattice that is at least 11 Å across.", "The LO–TO splitting is from Born charges and ε∞ found by perturbation theory with r²SCAN.", "The optical frequencies at Γ are without the shift of the longitudinal modes.", "The sums over the modes are given whether or not the crystal survives to each temperature, and leave out anharmonicity and thermal expansion.", "An instability between the calculated wavevectors could be missed, as could a weak one to a uniform strain.", "The Debye temperature is that of a Debye spectrum with the same mean frequency, and can lie far from the usual one, which rests on the sound waves.", "Wavevectors q are in the reciprocal axes of the conventional cell.", "The remaining notes are on the crystal's structure and ground state.", "The gap in r²SCAN is typically 20 to 30% too narrow, by our tests."], "values": {"has_imaginary_modes": false, "highest_frequency_cm-1": 507, "optical_frequencies_at_gamma_cm-1": [114, 119, 157, 168, 178, 202, 244, 268, 303, 311, 314, 326, 329, 342, 356, 413, 425, 449, 456, 472, 475], "highest_longitudinal_frequency_at_gamma_cm-1": 507, "frequencies_at_zone_boundary_cm-1": {"q = (1, 0, 1/2)": [70, 92, 114, 123, 145, 165, 168, 191, 204, 220, 240, 276, 278, 296, 340, 343, 350, 366, 414, 428, 460, 470, 482, 490], "q = (1/2, 1/2, 1/2)": [77, 88, 92, 102, 114, 129, 154, 174, 231, 238, 280, 281, 311, 322, 330, 339, 346, 353, 417, 433, 461, 468, 475, 477], "q = (1/2, 1/2, 0)": [80, 90, 112, 123, 144, 154, 179, 182, 196, 210, 246, 274, 287, 308, 338, 344, 356, 358, 413, 428, 460, 468, 483, 487], "q = (1, 0, 0)": [80, 101, 102, 122, 126, 128, 132, 149, 188, 200, 274, 291, 324, 328, 329, 340, 352, 358, 404, 462, 465, 475, 479, 486], "q = (0, 0, 1/2)": [87, 93, 106, 124, 138, 148, 174, 182, 205, 210, 231, 275, 287, 316, 342, 342, 353, 377, 408, 437, 447, 465, 474, 491]}, "dispersion_cm-1": {"(ζ, 0, 0)": {"ζ = 0": [0, 0, 0, 114, 119, 157, 168, 178, 202, 245, 268, 307, 314, 314, 326, 329, 356, 356, 413, 431, 449, 460, 472, 491], "ζ = 1/4*": [33, 34, 46, 113, 118, 152, 162, 174, 195, 246, 271, 304, 313, 319, 324, 331, 352, 361, 411, 436, 452, 462, 472, 490], "ζ = 1/2*": [63, 65, 86, 112, 116, 142, 149, 164, 177, 245, 275, 293, 316, 322, 330, 335, 349, 363, 408, 446, 459, 468, 474, 488], "ζ = 3/4*": [79, 89, 104, 111, 126, 136, 137, 159, 164, 227, 274, 290, 321, 325, 332, 338, 349, 361, 405, 456, 465, 472, 479, 486], "ζ = 1": [80, 101, 102, 122, 126, 128, 132, 149, 188, 200, 274, 291, 324, 328, 329, 340, 352, 358, 404, 462, 465, 475, 479, 486]}, "(0, ζ, 0)": {"ζ = 0": [0, 0, 0, 114, 119, 157, 168, 178, 202, 244, 272, 303, 311, 319, 326, 338, 342, 356, 414, 425, 450, 456, 475, 507], "ζ = 1/4*": [54, 59, 89, 119, 122, 152, 166, 180, 198, 229, 268, 285, 310, 310, 338, 340, 347, 352, 418, 421, 453, 458, 476, 503], "ζ = 1/2*": [79, 95, 100, 121, 152, 160, 172, 177, 194, 209, 259, 267, 289, 304, 340, 344, 355, 361, 412, 431, 462, 463, 478, 493], "ζ = 3/4*": [85, 98, 107, 115, 137, 139, 150, 157, 200, 217, 267, 271, 304, 311, 336, 345, 356, 362, 405, 453, 469, 473, 474, 484], "ζ = 1": [80, 101, 102, 122, 126, 128, 132, 149, 188, 200, 274, 291, 324, 328, 329, 340, 352, 358, 404, 462, 465, 475, 479, 486]}, "(0, 0, ζ)": {"ζ = 0": [0, 0, 0, 114, 119, 157, 168, 178, 202, 244, 268, 304, 313, 314, 327, 329, 356, 356, 413, 432, 449, 466, 472, 491], "ζ = 1/8*": [29, 35, 56, 113, 122, 151, 167, 178, 201, 240, 266, 300, 306, 321, 328, 333, 351, 362, 412, 434, 448, 465, 473, 491], "ζ = 1/4*": [55, 66, 104, 110, 126, 147, 158, 179, 196, 232, 258, 293, 295, 318, 337, 340, 347, 369, 410, 437, 447, 464, 474, 491], "ζ = 3/8*": [75, 91, 101, 127, 137, 148, 160, 187, 189, 223, 243, 281, 289, 316, 341, 343, 350, 375, 409, 438, 447, 464, 474, 491], "ζ = 1/2": [87, 93, 106, 124, 138, 148, 174, 182, 205, 210, 231, 275, 287, 316, 342, 342, 353, 377, 408, 437, 447, 465, 474, 491]}}, "density_of_states": {"bin_width_cm-1": 40, "percent_of_modes": [0, 4, 12, 12, 8, 5, 7, 10, 15, 3, 7, 14, 4]}, "mean_frequency_cm-1": 279, "mean_frequency_by_element_cm-1": {"Mg": 244, "Si": 349, "As": 171, "P": 291}, "debye_temperature_of_the_mean_frequency_K": 535, "widest_gap_cm-1": 24, "branch_groups": [{"branches": 18, "range_cm-1": [0, 380], "kinetic_energy_percent": {"P": 37, "Mg": 33, "As": 16, "Si": 14}}, {"branches": 6, "range_cm-1": [404, 507], "kinetic_energy_percent": {"Si": 57, "P": 40}}], "zero_point_energy_meV_per_atom": 51.9, "vibrational_free_energy_meV_per_atom": {"50 K": 52, "100 K": 50, "200 K": 38, "298 K": 19, "600 K": -82, "1000 K": -272}, "vibrational_entropy_J_per_K_mol_atoms": {"50 K": 1.6, "100 K": 6.0, "200 K": 15.5, "298 K": 23.3, "600 K": 39.2, "1000 K": 51.6}, "isochoric_heat_capacity_J_per_K_mol_atoms": {"50 K": 3.7, "100 K": 9.7, "200 K": 17.7, "298 K": 21.0, "600 K": 23.8, "1000 K": 24.5}, "isochoric_specific_heat_at_298_K_J_per_g_K": 0.617, "mean_on_site_force_constant_N_per_m": {"Mg": 99, "Si": 233, "As": 173, "P": 186}, "rms_displacement_along_one_axis_at_298_K_Å": {"Mg": 0.108, "Si": 0.083, "As": 0.089, "P": 0.088}, "rms_displacement_along_one_axis_at_0_K_Å": {"Mg": 0.06, "Si": 0.048, "As": 0.042, "P": 0.05}, "rms_displacement_by_axis_at_298_K_Å": {"Mg": {"a": 0.117, "b": 0.101, "c": 0.101}, "Si": {"a": 0.082, "b": 0.083, "c": 0.083}, "As": {"a": 0.101, "b": 0.085, "c": 0.087}, "P": {"a": 0.089, "b": 0.086, "c": 0.085}}}, "structure": {"cell": {"a": 11.771, "b": 5.752, "c": 5.788, "beta": 118.86}, "sites": [["Mg", "4c", 0.129, 0, 0.8723], ["Si", "4c", 0.127, 0.512, 0.3821], ["As", "2a", 0, 0.2937, 0], ["P", "2b", 0, 0.7171, 0.5], ["P", "4c", 0.2502, 0.2594, 0.7063]], "relaxed_in": "r²SCAN", "starting_structure": "a calculated one from the Open Quantum Materials Database"}, "ground_state": {"method": "r²SCAN", "program": "dft", "energy_above_hull_meV_per_atom": 3, "magnetic_order": "none"}, "notes_on_the_results": {"notes": ["For the interpolation, each force constant, apart from the dipoles' part, which is summed by Ewald's method, is shared among its pair's periodic images, with weights that fall as the seventh power of their distance, and the shares are then adjusted to meet Born and Huang's conditions of rotational invariance and zero stress. That leaves the modes at the superlattice's own wavevectors as they were calculated.", "The zone's boundary is listed only where a wave doubles the cell. The softest mode there has 56% of its kinetic energy on As, 16% on Mg, 15% on P and 13% on Si. As moves furthest.", "The dispersion's lines are in the reciprocal axes of the conventional cell, and run from Γ up to the wave that doubles the primitive cell. A point with * is interpolated, which is least sure for the lowest branches, and can make a real mode imaginary, or an imaginary one real. At ζ = 0 the longitudinal modes have their shift for that direction."]}, "run_times": {"this_property": ["r²SCAN single point, 27 runs (8 atoms, 128 k-points): 15 to 28 s each on 4 vCPUs (AMD EPYC), summing to 8.5 min.", "r²SCAN single point, 87 runs (16 atoms, 64 k-points): 7 to 17 s each on 16 vCPUs (AMD EPYC), summing to 18 min.", "r²SCAN DFPT permittivity and Born charges with their ground state (8 atoms, 96 k-points, further k-points of its own for the field's response): 26 s on 16 vCPUs (AMD EPYC).", "phonopy, phonon spectrum and thermal properties from given force constants (8 atoms): 3 s on 4 vCPUs (AMD EPYC).", "phonopy, phonon spectrum and thermal properties from given force constants (8 atoms): 11 s on 1 vCPU (Intel Xeon).", "phonopy, phonon density of states from given force constants (8 atoms): 5 s on 1 vCPU (Intel Xeon).", "phonopy, phonon dispersion from given force constants (8 atoms): 1 s on 1 vCPU (Intel Xeon).", "Together these used 5.4 vCPU-hours."]}}